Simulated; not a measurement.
{"formula": "MnFe6Ge", "space_group": "P-6m2", "property": "electric field gradients and quadrupole couplings", "method": {"name": "r²SCAN", "program": "dft", "known_error": "In our tests on 74 crystals, none a known magnet or with a U, 83 quadrupole couplings lay typically 10% from the measured ones, but small ones can be far off, and in four salts with nearly degenerate d orbitals Fe's Mössbauer splittings were mostly 1.6 to 3 times too large."}, "notes": ["The gradients are for atoms at rest. Vzz is the tensor's principal value of largest size. A coupling is the size of eQVzz/h, for the isotope's tabulated quadrupole moment Q (Stone, IAEA, INDC(NDS)-0833, 2021). A site's number counts its element's sites in the structure's order.", "The gradients are those of the magnetic state, whose order, uneven filling of the orbitals or slight distortion can give a site a gradient or an asymmetry that the structure's symmetry forbids. Where it makes a site's atoms differ, the largest is given. An NQR line leaves out the hyperfine field of that order, which would split it.", "The remaining notes are on the crystal's structure and ground state.", "r²SCAN puts the magnetic metals Cr, Fe and Co too low in energy beside many of their compounds, so one that has been made can seem unstable, most of all where that element is among its competing phases.", "r²SCAN can give a metal moments that are too large, or that the real one lacks, and can choose the wrong order."], "caution": "Some of these results are doubtful; see the notes after them.", "values": {"sites": {"Mn": {"Vzz_1e21_V_per_m2": 0.64, "asymmetry": 0.0, "Vzz_axis": "along c", "isotope": "55Mn", "quadrupole_coupling_size_MHz": 5.07, "highest_NQR_line_MHz": 1.52}, "Fe1": {"Vzz_1e21_V_per_m2": 1.95, "asymmetry": 0.34}, "Fe2": {"Vzz_1e21_V_per_m2": 3.42, "asymmetry": 0.56}, "Ge": {"Vzz_1e21_V_per_m2": -0.3, "asymmetry": 0.0, "isotope": "73Ge", "quadrupole_coupling_size_MHz": 1.41, "highest_NQR_line_MHz": 0.236}}}, "structure": {"cell": {"a": 5.163, "c": 4.209}, "sites": [["Mn", "1a", 0, 0, 0], ["Fe", "3j", 0.507, 0.493, 0], ["Fe", "3k", 0.8251, 0.1749, 0.5], ["Ge", "1d", "1/3", "2/3", 0.5]], "relaxed_in": "r²SCAN", "starting_structure": "a calculated one from the Alexandria database"}, "ground_state": {"method": "r²SCAN", "program": "dft", "energy_above_hull_meV_per_atom": 127, "magnetic_order": "ferrimagnetic"}, "notes_on_the_results": {"notes": ["By Löwdin's projections, Mn's d orbitals hold 5.48 electrons, and dxy + dx²−y² − (dxz + dyz)/2 − dz² is −0.01, with z along the axis of Vzz. These counts move charge from anions to cations, so they compare only between sites with like neighbours, and to about 0.03 electron. A positive imbalance makes Vzz more positive, but uneven p orbitals, which aren't counted, often outweigh it.", "At Fe1, Fe2 and Ge, a coarser mesh of k-points may change the gradient by up to a quarter, or by 0.04 × 10²¹ V/m² where it is small."]}, "run_times": {"this_property": ["r²SCAN single point with electric field gradients, 2 runs (8 atoms, spin-polarised): 54 s (2,205 k-points) and 1.9 min (5,120 k-points) on 16 vCPUs (AMD EPYC).", "r²SCAN single point (8 atoms, 1,200 k-points, spin-polarised): 2.2 min on 4 vCPUs (AMD EPYC).", "Together these used 54 vCPU-minutes."]}}